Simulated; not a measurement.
{"formula": "C12H12ClFN2O3", "space_group": "P-1", "property": "Bader charges", "method": {"name": "r²SCAN+rVV10, with Bader's analysis of the density", "program": "our DFT code", "known_error": "In our tests on over 100 crystals, our DFT code's and VASP's mean charges of an element differed by 0.01 e in the median, and by about 0.3 e at most, in perchlorates, where our DFT code's match a calculation with all the electrons."}, "notes": ["Sites are numbered by element in the order of the structure's list, and are given only where an element's atoms differ by 0.05 e or more.", "A Bader charge is not an oxidation state: in a salt it's usually smaller, and in an alloy it also counts how the atoms share the space.", "Our own script averages the atoms' charges, and gives any maximum of the density on a bond between two like atoms of a non-metal or metalloid to those atoms.", "The remaining notes are on the crystal's structure and ground state.", "In a crystal of molecules, the gap in r²SCAN+rVV10 was typically 35 to 45% narrower than by G₀W₀ in our tests."], "values": {"mean_charges_e": {"C": 0.38, "H": 0.11, "O": -1.18, "N": -0.7, "Cl": -0.3, "F": -0.69}, "charges_of_unlike_sites_e": {"C1": 0.41, "C2": 0.42, "C3": 0.0, "C4": 0.48, "C5": 1.07, "C6": 1.61, "C7": 0.0, "C8": -0.01, "C9": 0.56, "C10": 0.06, "C11": 0.03, "C12": -0.01, "H1": 0.09, "H2": 0.05, "H3": 0.03, "H4": 0.07, "H5": 0.52, "H6": 0.11, "H7": 0.04, "H8": 0.11, "H9": 0.14, "H10": 0.06, "H11": 0.02, "H12": 0.1, "O1": -1.14, "O2": -1.18, "O3": -1.23, "N1": -0.77, "N2": -0.64}, "mean_basin_volumes_Å3": {"C": 8.9, "H": 6.2, "O": 15.7, "N": 11.5, "Cl": 30.7, "F": 17.0}}, "structure": {"cell": {"a": 4.221, "b": 8.924, "c": 16.353, "alpha": 96.91, "beta": 91.2, "gamma": 98.24}, "sites": [["C", "2i", 0.002, 0.2201, 0.2327], ["C", "2i", 0.0984, 0.6718, 0.453], ["C", "2i", 0.1148, 0.7817, 0.8478], ["C", "2i", 0.1346, 0.8918, 0.721], ["C", "2i", 0.2051, 0.3759, 0.8034], ["C", "2i", 0.2402, 0.4603, 0.6571], ["C", "2i", 0.3241, 0.8195, 0.469], ["C", "2i", 0.363, 0.8931, 0.8799], ["C", "2i", 0.3569, 0.4703, 0.7432], ["C", "2i", 0.3719, 0.4043, 0.8887], ["C", "2i", 0.3831, 1.0032, 0.752], ["C", "2i", 0.4981, 1.0034, 0.8323], ["H", "2i", 0.0062, 0.6953, 0.8838], ["H", "2i", 0.1058, 0.3304, 0.507], ["H", "2i", 0.1994, 0.9165, 0.4621], ["H", "2i", 0.2161, 0.5731, 0.4605], ["H", "2i", 0.3369, 0.327, 0.3278], ["H", "2i", 0.304, 0.9107, 0.1435], ["H", "2i", 0.4243, 0.8325, 0.5319], ["H", "2i", 0.3976, 0.524, 0.9143], ["H", "2i", 0.3907, 0.6301, 0.1149], ["H", "2i", 0.455, 0.8926, 0.9423], ["H", "2i", 0.5204, 0.8217, 0.4265], ["H", "2i", 0.4849, 0.0884, 0.7142], ["O", "2i", 0.0196, 0.3414, 0.6322], ["O", "2i", 0.0377, 0.7156, 0.2116], ["O", "2i", 0.3446, 0.5547, 0.6114], ["N", "2i", 0.2533, 0.3281, 0.2685], ["N", "2i", 0.3998, 0.4275, 0.2256], ["Cl", "2i", 0.155, 0.2958, 0.9596], ["F", "2i", 0.0117, 0.8897, 0.6437]], "relaxed_in": "r²SCAN+rVV10", "starting_structure": "a measured one from the Crystallography Open Database"}, "ground_state": {"method": "r²SCAN+rVV10", "program": "our DFT code", "energy_above_hull_meV_per_atom": 325, "magnetic_order": "none"}, "notes_on_the_results": {"notes": ["The remaining notes are on the crystal's structure and ground state.", "Its volume ends 9% smaller than in the measured structure from which it began. The calculation leaves out thermal and zero-point expansion."]}, "run_times": {"this_property": ["Our DFT code, r²SCAN+rVV10 single point with Bader charges (62 atoms, 72 k-points): 24 s on 16 vCPUs (AMD EPYC)."]}}